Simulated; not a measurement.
{"material": "Pt₂Al with Pd on 6 of 16 Pt sites", "family": "alloyed compounds of solder joints and wire bonds", "design": {"compound": "Pt2Al", "pad_additive": "Pd", "pad_percent": 40, "solder_additive": "none", "solder_percent": 40}, "formula": "Pt5Pd3Al4", "started_from": "a structure of the plain compound from a list of calculated crystals, which a learned potential may have relaxed", "space_group_of_that_start": "Pmma", "method": "r²SCAN, at 0 K, with the cell and atoms relaxed and without spin–orbit coupling", "check_against_measurements": {"summary": "For plain compounds the change of volume passed its check against diffraction, where differences between two missed by 1.6 percentage points (root mean square, 106 crystals), or 2.1 for those of Fe and Co (19). So did an additive's effect on it in alloys without Fe or Co, missing by 0.8 in 10 series. The heat was compared with calorimetry on 52 crystals, and on 11 additions, whose effects it missed by 3.7 kJ for each mole of atoms, against a bar of 2.5, and the energy above rivals is unchecked.", "properties": {"change of volume": {"bar": "missed, with an error in an additive's effect of 1.01 percentage points in alloys with Fe or Co, the only ones that missed, against a bar of 1 and 1.7 for predicting no change", "least_change_taken_as_resolved": "2.2 percentage points"}, "heat of reaction": {"bar": "missed, with an error in a change of 11 kJ for each mole of atoms, against a bar of 8 and 27 for predicting no change", "least_change_taken_as_resolved": "11.1 kJ/mol of atoms"}}}, "warnings": "The compound is in the lowest of the ordered structures that were tried, which isn't always the one that is known, and it may form only when hot or under pressure. Most measured compounds of Cu, Ni, Fe and Co give out more heat than is calculated, so a positive heat needn't mean that one doesn't form. The rivals are the elements and a list of binary compounds, calculated in the same way, with no solid solutions or ternary compounds. Phonons aren't tested.", "volume_change_on_forming_from_the_solid_elements_percent": -5.97, "heat_of_formation_kJ_per_mole_of_atoms": -85.58, "energy_above_its_rivals_kJ_per_mole_of_atoms": -0.62, "rivals_lowest_mixture_by_shares_of_the_atoms": {"Pd2Al": 0.375, "Pt2Al": 0.625}, "largest_move_of_an_atom_on_relaxing_angstrom": 0.12, "largest_strain_of_the_cells_shape_percent": 1.3, "passes_the_test_of_stability": true, "test_of_stability": "On relaxing, no atom moves by over 0.6 Å and the cell's shape strains by at most 12%. The crystal also lies at most 5 kJ for each mole of atoms above its rivals, or, if the compound without additives already lies above its own rivals, at most 5 kJ more than that.", "volume_cubic_angstrom_per_atom": 14.486, "density_g_per_cm3": 13.399, "structure_before_relaxing": {"cell_angstrom": [[3.9155, 0.0, 0.0], [0.0, 5.455, 0.0], [0.0, 0.0, 16.352]], "symbols": ["Al", "Al", "Al", "Al", "Al", "Al", "Al", "Al", "Pd", "Pt", "Pd", "Pd", "Pd", "Pd", "Pt", "Pt", "Pd", "Pt", "Pt", "Pt", "Pt", "Pt", "Pt", "Pt"], "fractional_positions": [[0.0, 0.20598, 0.75], [0.0, 0.79402, 0.25], [0.0, 0.6907, 0.59132], [0.0, 0.3093, 0.40868], [0.0, 0.6907, 0.90868], [0.0, 0.3093, 0.09132], [0.5, -0.0, 0.5], [0.5, 0.0, -0.0], [0.5, 0.05164, 0.34376], [0.5, 0.94836, 0.65624], [0.5, 0.55619, 0.16779], [0.5, 0.44381, 0.83221], [0.5, 0.55619, 0.33221], [0.5, 0.44381, 0.66779], [0.0, 0.2722, 0.25], [0.0, 0.7278, 0.75], [0.5, 0.94836, 0.84376], [0.5, 0.05164, 0.15624], [0.5, 0.5, 0.5], [0.5, 0.5, -0.0], [0.0, 0.20298, 0.56908], [0.0, 0.79701, 0.43092], [0.0, 0.20299, 0.93092], [0.0, 0.79702, 0.06908]]}, "structure_after_relaxing": {"cell_angstrom": [[3.961, 0.0, 0.0], [0.0, 5.421, 0.0], [0.0, 0.0, 16.1911]], "symbols": ["Al", "Al", "Al", "Al", "Al", "Al", "Al", "Al", "Pd", "Pt", "Pd", "Pd", "Pd", "Pd", "Pt", "Pt", "Pd", "Pt", "Pt", "Pt", "Pt", "Pt", "Pt", "Pt"], "fractional_positions": [[0.0, 0.18961, 0.74878], [0.0, 0.81039, 0.24878], [0.0, 0.68553, 0.59066], [0.0, 0.3212, 0.40903], [0.0, 0.6788, 0.90903], [0.0, 0.31447, 0.09066], [0.5, -0.00164, 0.50113], [0.5, 0.00164, 0.00113], [0.5, 0.06963, 0.34319], [0.5, 0.93712, 0.65907], [0.5, 0.56552, 0.16713], [0.5, 0.42591, 0.83116], [0.5, 0.57409, 0.33116], [0.5, 0.43448, 0.66713], [0.0, 0.29488, 0.25077], [-0.0, 0.70512, 0.75077], [0.5, 0.93036, 0.84319], [0.5, 0.06288, 0.15907], [0.5, 0.49651, 0.49853], [0.5, 0.50349, -0.00147], [0.0, 0.19718, 0.57112], [-0.0, 0.80818, 0.42944], [0.0, 0.19182, 0.92944], [0.0, 0.80282, 0.07112]]}, "additives_sites": "One ordered arrangement, the lowest that the learned potential PET-MAD found on relaxing candidates. It also gave the starting volume.", "unused_percentage": "Where the design's additive is \"none\", nothing is added, and the percentage beside it has no effect.", "run_times": ["search of arrangements with the learned potential PET-MAD (24 atoms): 48 s on 16 vCPUs (AMD EPYC).", "r²SCAN relaxation of the cell, 2 runs (24 atoms): 369 to 644 s each on 16 vCPUs (Intel Xeon).", "r²SCAN bands in the DFT code (24 atoms): 184 s on 16 vCPUs (Intel Xeon)."]}